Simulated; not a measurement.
{"material": "amorphous Er₀.₅Ga₀.₅O₀.₉₁N₀.₃₉ on 4H-SiC", "family": "amorphous insulators on GaN and silicon carbide", "design": {"channel": "4H-SiC", "host": "Er", "guest": "Ga", "share": 0.5, "nitrogen": 0.3}, "what": "one cell of amorphous Er₀.₅Ga₀.₅O₀.₉₁N₀.₃₉", "formula": "Er25Ga25N20O45", "method": "Quenched from the melt with the learned potential PET-MAD, which also gave the vibrations, and relaxed with its cell in r²SCAN (our DFT code). The gap with vibrations is from one snapshot, so its difference from the gap at rest is noisy. A gap is at Γ. It passes over one filled level for every 20 anions, and up to as many empty ones that are spread over fewer than ten atoms. The optical permittivity is from r²SCAN in VASP.", "check_against_measurements": {"summary": "Barriers for holes were compared with 18 photoemission values from three groups, mostly of simple oxides on GaN. A change of insulator within one group's values was 0.63 eV off, against 1.03 eV for predicting no change, but among the metal oxides alone it was hardly better than predicting no change. Barriers for electrons failed the same check (1.6 eV off, no better than no change), and oxynitrides, the interface's own dipole and the other properties are unchecked.", "properties": {"barrier for holes": {"bar": "missed, with an error in a change of 0.63 eV, where 0.5 was allowed and predicting no change gives 1.03", "least_change_taken_as_resolved": "0.65 eV"}}, "failed": {"barrier for electrons": "an error in a change of 1.63 eV, against a bar of 0.50 and 1.60 for predicting no change"}}, "known_limit": "Against 12 measured cases on GaN and SiC, ten of this method's conduction edges were within about 0.8 eV, as often high as low. MgO's was about 3 eV too low, and that of an oxide of Al and Ti 1.5 eV too high. So a change in the barrier for electrons between insulators was no better than predicting none. Where our DFT code holds a lanthanide's 4f shell in the core, it uses pslibrary's PAW files with an added f projector. That projector was set by agreement with VASP, so a repeat in VASP isn't wholly independent.", "caveats": ["The learned potential treated Er as Y. DFT has Er with its 4f shell in the core, so the edges leave out any 4f levels.", "By our own rule, a cell is partly crystallised if its cations' strongest Bragg peak is over half a perfect crystal's. Glassy ones have 0.15 to 0.4 of it, and some lie between.", "The hybrid's gaps of these glasses can miss those of real films by about 2 eV either way. Silica's is 9.9 eV against a measured 8.9 (Afanas'ev and Stesmans, 2000), and MgO's barriers on GaN are 2.3 eV for holes and 0.1 for electrons, against a measured 1.2 and 2.8 (Supardan and colleagues, 2019)."], "quench_ps": 13.8, "partly_crystallised": false, "density_g_cm3": 7.085, "optical_permittivity_zz": 4.152, "gap_ev": {"r2scan": 2.616, "hse06": 3.494, "dielectric_dependent_pbe0": 4.141, "dielectric_dependent_pbe0_with_vibrations": 3.767}, "cations": {"Er": {"anions_around": 6.0, "median_bond_angstrom": 2.287}, "Ga": {"anions_around": 3.96, "median_bond_angstrom": 1.888}}, "largest_force_left_ev_angstrom": 0.029, "structure_from_learned_potential": {"lattice_angstrom": [[11.906, 0.0, 0.0], [0.0, 11.906, 0.0], [0.0, 0.0, 11.906]], "sites_fractional": [["Ga", 0.7197, 0.3794, 0.6762], ["Er", 0.1231, 0.5166, 0.5747], ["Er", 0.2032, 0.7048, 0.0759], ["Er", 0.258, 0.0338, 0.3503], ["Er", 0.7443, 0.8856, 0.284], ["O", 0.5317, 0.5871, 0.9763], ["O", 0.5283, 0.7107, 0.7624], ["N", 0.2016, 0.0341, 0.9227], ["Ga", 0.6031, 0.9966, 0.888], ["Ga", 0.8226, 0.3953, 0.9136], ["O", 0.1783, 0.9756, 0.6728], ["N", 0.93, 0.1876, 0.3931], ["Er", 0.5028, 0.1387, 0.68], ["O", 0.3948, 0.9038, 0.7784], ["O", 0.1182, 0.9205, 0.4242], ["O", 0.9993, 0.4741, 0.7029], ["O", 0.6633, 0.2474, 0.4128], ["O", 0.3333, 0.8438, 0.0582], ["O", 0.7369, 0.5311, 0.1752], ["Er", 0.0302, 0.9229, 0.1375], ["O", 0.6338, 0.7855, 0.179], ["Ga", 0.4094, 0.5487, 0.319], ["Er", 0.1323, 0.4743, 0.2686], ["Er", 0.4343, 0.7511, 0.9168], ["Ga", 0.418, 0.1986, 0.174], ["Ga", 0.661, 0.1348, 0.1239], ["Ga", 0.968, 0.7581, 0.6214], ["N", 0.941, 0.4949, 0.9679], ["O", 0.4747, 0.2502, 0.5361], ["Er", 0.5733, 0.2692, 0.9329], ["O", 0.9258, 0.906, 0.2951], ["Ga", 0.6728, 0.5549, 0.0276], ["Er", 0.4833, 0.8974, 0.1704], ["O", 0.4048, 0.0543, 0.1037], ["O", 0.9574, 0.0846, 0.0671], ["N", 0.3196, 0.7935, 0.556], ["N", 0.3175, 0.166, 0.7231], ["Ga", 0.1872, 0.2185, 0.1502], ["N", 0.4253, 0.9288, 0.3438], ["Ga", 0.7108, 0.7942, 0.0433], ["O", 0.9267, 0.0185, 0.8535], ["Er", 0.3618, 0.4834, 0.0329], ["N", 0.6415, 0.9685, 0.7329], ["Er", 0.3193, 0.3109, 0.4526], ["Ga", 0.0784, 0.4256, 0.9914], ["N", 0.7021, 0.0967, 0.9667], ["O", 0.4492, 0.3954, 0.8629], ["O", 0.6944, 0.3974, 0.0083], ["N", 0.8315, 0.2832, 0.6137], ["Ga", 0.1783, 0.8024, 0.5021], ["Er", 0.746, 0.8684, 0.6014], ["O", 0.0242, 0.7371, 0.7642], ["O", 0.7605, 0.9662, 0.4496], ["O", 0.121, 0.2905, 0.2751], ["O", 0.0607, 0.4137, 0.4455], ["O", 0.3569, 0.5898, 0.179], ["Er", 0.9939, 0.7383, 0.3382], ["Ga", 0.9577, 0.3243, 0.709], ["O", 0.2765, 0.4857, 0.3786], ["O", 0.7921, 0.4222, 0.3756], ["N", 0.065, 0.695, 0.5113], ["O", 0.8223, 0.7044, 0.6483], ["O", 0.5823, 0.8664, 0.9741], ["N", 0.5522, 0.252, 0.1193], ["N", 0.3834, 0.1794, 0.3258], ["Ga", 0.3225, 0.9282, 0.6364], ["Ga", 0.0663, 0.258, 0.4283], ["O", 0.0838, 0.8238, 0.994], ["Er", 0.8885, 0.6068, 0.8047], ["Er", 0.0746, 0.9022, 0.8274], ["Er", 0.6257, 0.6091, 0.4646], ["N", 0.7844, 0.6661, 0.9881], ["O", 0.4456, 0.0056, 0.5687], ["O", 0.643, 0.2439, 0.7532], ["Ga", 0.8403, 0.0235, 0.9877], ["O", 0.3059, 0.6278, 0.9363], ["O", 0.0615, 0.2838, 0.069], ["Er", 0.9461, 0.2099, 0.1999], ["Ga", 0.33, 0.0625, 0.8424], ["Er", 0.5618, 0.5324, 0.7772], ["Ga", 0.5301, 0.8518, 0.6946], ["O", 0.7752, 0.2236, 0.1833], ["N", 0.9654, 0.581, 0.2298], ["O", 0.4722, 0.6736, 0.3906], ["Ga", 0.2666, 0.9954, 0.0617], ["O", 0.0615, 0.201, 0.7128], ["N", 0.7425, 0.4805, 0.7985], ["N", 0.1697, 0.0601, 0.1792], ["O", 0.4813, 0.1026, 0.8745], ["O", 0.1687, 0.5085, 0.0863], ["O", 0.1585, 0.3506, 0.8844], ["N", 0.1848, 0.1706, 0.4845], ["Er", 0.7982, 0.1395, 0.7594], ["Er", 0.2947, 0.3445, 0.7718], ["Er", 0.5281, 0.089, 0.3983], ["Ga", 0.8917, 0.5869, 0.0865], ["N", 0.5353, 0.4563, 0.3534], ["O", 0.268, 0.4162, 0.6134], ["O", 0.5753, 0.7966, 0.5485], ["O", 0.1216, 0.7793, 0.2225], ["N", 0.8927, 0.2697, 0.8518], ["N", 0.6101, 0.4643, 0.596], ["O", 0.9297, 0.9128, 0.6108], ["Er", 0.9519, 0.0067, 0.4525], ["Er", 0.6602, 0.3655, 0.2332], ["O", 0.3106, 0.2964, 0.1039], ["O", 0.6252, 0.0246, 0.23], ["Er", 0.054, 0.1797, 0.9092], ["Ga", 0.8145, 0.2798, 0.4539], ["Ga", 0.183, 0.135, 0.6379], ["Ga", 0.4372, 0.8135, 0.4487], ["Ga", 0.5698, 0.3632, 0.4791], ["Ga", 0.8291, 0.5528, 0.3057], ["O", 0.7861, 0.689, 0.3771], ["O", 0.8232, 0.8991, 0.0825]]}, "structure_after_r2scan": {"lattice_angstrom": [[11.937, 0.278, -0.08], [0.278, 11.09, 0.053], [-0.08, 0.053, 12.268]], "sites_fractional": [["Ga", 0.7343, 0.3774, 0.671], ["Er", 0.1569, 0.5533, 0.5443], ["Er", 0.2172, 0.695, 0.1011], ["Er", 0.2705, 0.0712, 0.3494], ["Er", 0.7488, 0.8801, 0.2736], ["O", 0.5156, 0.5739, 0.9772], ["O", 0.5073, 0.7028, 0.7709], ["N", 0.2098, 0.051, 0.9357], ["Ga", 0.6213, 0.9831, 0.8873], ["Ga", 0.8338, 0.4086, 0.8875], ["O", 0.1788, 0.967, 0.6148], ["N", 0.9353, 0.2106, 0.3787], ["Er", 0.5101, 0.1162, 0.6862], ["O", 0.3062, 0.8735, 0.8129], ["O", 0.1188, 0.9614, 0.3848], ["O", 0.0302, 0.4816, 0.6701], ["O", 0.6672, 0.242, 0.4222], ["O", 0.3428, 0.8317, 0.0813], ["O", 0.6615, 0.5092, 0.1906], ["Er", 0.0552, 0.9235, 0.2002], ["O", 0.6265, 0.7816, 0.1842], ["Ga", 0.4011, 0.5585, 0.3249], ["Er", 0.1329, 0.499, 0.2594], ["Er", 0.4228, 0.748, 0.9258], ["Ga", 0.4183, 0.2018, 0.1622], ["Ga", 0.6583, 0.1395, 0.1198], ["Ga", 0.9801, 0.8151, 0.6353], ["N", 0.9536, 0.5128, 0.9395], ["O", 0.4819, 0.2163, 0.5369], ["Er", 0.5801, 0.255, 0.9212], ["O", 0.9251, 0.8783, 0.3176], ["Ga", 0.6531, 0.5339, 0.0415], ["Er", 0.4767, 0.8858, 0.2008], ["O", 0.4204, 0.0457, 0.1061], ["O", 0.9438, 0.0713, 0.1318], ["N", 0.3014, 0.7607, 0.5409], ["N", 0.3229, 0.1591, 0.7166], ["Ga", 0.1729, 0.2202, 0.1376], ["N", 0.4242, 0.9461, 0.3722], ["Ga", 0.6979, 0.788, 0.051], ["O", 0.9525, 0.019, 0.8895], ["Er", 0.361, 0.4645, 0.0257], ["N", 0.6572, 0.9514, 0.7339], ["Er", 0.3429, 0.335, 0.4526], ["Ga", 0.0853, 0.4318, 0.9818], ["N", 0.7125, 0.0889, 0.9739], ["O", 0.4521, 0.3849, 0.8495], ["O", 0.6949, 0.3962, 0.9584], ["N", 0.8444, 0.2774, 0.6013], ["Ga", 0.1681, 0.8476, 0.489], ["Er", 0.7439, 0.874, 0.5833], ["O", 0.0329, 0.7679, 0.7707], ["O", 0.7471, 0.9766, 0.4333], ["O", 0.1116, 0.3036, 0.2591], ["O", 0.052, 0.4663, 0.424], ["O", 0.3524, 0.5651, 0.182], ["Er", 0.9646, 0.6926, 0.3621], ["Ga", 0.9719, 0.328, 0.6855], ["O", 0.2647, 0.5104, 0.3873], ["O", 0.7566, 0.4472, 0.3903], ["N", 0.0521, 0.7435, 0.5157], ["O", 0.847, 0.7281, 0.6383], ["O", 0.5776, 0.8531, 0.9666], ["N", 0.5435, 0.2706, 0.1002], ["N", 0.4131, 0.2064, 0.3154], ["Ga", 0.3051, 0.8677, 0.6615], ["Ga", 0.0697, 0.2898, 0.4121], ["O", 0.0944, 0.8331, 0.0462], ["Er", 0.9227, 0.6041, 0.7636], ["Er", 0.1032, 0.889, 0.8851], ["Er", 0.6242, 0.5948, 0.4579], ["N", 0.7589, 0.6448, 0.0028], ["O", 0.4415, 0.9416, 0.6405], ["O", 0.6587, 0.2256, 0.7491], ["Ga", 0.8584, 0.0172, 0.0151], ["O", 0.2914, 0.6286, 0.9504], ["O", 0.0497, 0.2777, 0.0489], ["Er", 0.9285, 0.2506, 0.1942], ["Ga", 0.3267, 0.0534, 0.8378], ["Er", 0.58, 0.5245, 0.7924], ["Ga", 0.5507, 0.8298, 0.6927], ["O", 0.7557, 0.2375, 0.1953], ["N", 0.9299, 0.5368, 0.2083], ["O", 0.4798, 0.6925, 0.3624], ["Ga", 0.2788, 0.9969, 0.0669], ["O", 0.0837, 0.2033, 0.7017], ["N", 0.7679, 0.5003, 0.7691], ["N", 0.1918, 0.058, 0.1838], ["O", 0.4852, 0.0842, 0.8666], ["O", 0.1643, 0.5063, 0.0857], ["O", 0.179, 0.3576, 0.8831], ["N", 0.198, 0.2083, 0.4745], ["Er", 0.8238, 0.1214, 0.7502], ["Er", 0.2995, 0.352, 0.7593], ["Er", 0.5495, 0.089, 0.3922], ["Ga", 0.8939, 0.5857, 0.064], ["N", 0.5054, 0.4472, 0.3925], ["O", 0.286, 0.4304, 0.6048], ["O", 0.5869, 0.7726, 0.5493], ["O", 0.1105, 0.7069, 0.2552], ["N", 0.9075, 0.2736, 0.8254], ["N", 0.6075, 0.4614, 0.6078], ["O", 0.9048, 0.9728, 0.6159], ["Er", 0.9362, 0.02, 0.4425], ["Er", 0.6092, 0.3458, 0.2637], ["O", 0.2994, 0.2914, 0.0934], ["O", 0.6186, 0.0288, 0.2311], ["Er", 0.0729, 0.1911, 0.8848], ["Ga", 0.8151, 0.2946, 0.4487], ["Ga", 0.1996, 0.1384, 0.6162], ["Ga", 0.4294, 0.8095, 0.4618], ["Ga", 0.5711, 0.3474, 0.5066], ["Ga", 0.7882, 0.5458, 0.2716], ["O", 0.7731, 0.6898, 0.3591], ["O", 0.8152, 0.8832, 0.0965]]}, "run_times": ["r²SCAN and HSE06 on the channel's crystal in our DFT code (8 atoms): 8 s on 16 vCPUs (Intel Xeon).", "melt, quench and vibrations of the glass with PET-MAD, 6 runs (115 atoms): 1,894 to 1,980 s each on 4 vCPUs (AMD EPYC).", "r²SCAN relaxation of the glass in our DFT code, 6 runs (115 atoms): 188 to 830 s each on 16 vCPUs (AMD EPYC, Intel Xeon).", "levels of the glass in our DFT code, once with HSE06 and twice with dielectric-dependent PBE0, 6 runs (115 atoms): 333 to 628 s each on 16 vCPUs (AMD EPYC, Intel Xeon).", "melt and quench of the insulator on the channel with PET-MAD, 10 runs (289 atoms): 849 to 2,243 s each on 16 vCPUs (AMD EPYC, Intel Xeon).", "r²SCAN relaxation of the stack in our DFT code, 10 runs (385 atoms): 232 to 567 s each on 16 vCPUs (AMD EPYC, Intel Xeon)."]}